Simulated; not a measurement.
{"reaction": "ZnCl(Me-amd) → ZnCl + Me-amd", "what": "Loss of Me-amd from chloro(N,N'-dimethylacetamidinato)zinc as a radical, in the gas", "ligands": {"Me-amd": "N,N'-dimethylacetamidinato"}, "about": "Each species is calculated as one uncharged molecule in vacuum, in its lowest form found, whatever its form in a real solid, liquid or vapour. Molecules are chosen to fill series, and some have never been made.", "series": ["Loss of X from ZnClX as a radical, in the gas", "Loss of Me-amd from Zn(Me-amd)Z as a radical, in the gas"], "method": {"program": "The DFT code, in Gaussian basis sets, with all electrons and scalar relativity (X2C).", "structures": "Shapes, conformers and spins were searched with the learned potential OrbMol-v2. The lowest few of each spin were then relaxed in PBE0-D3(BJ), which also gave the harmonic vibrations. That used x2c-TZVPPall on C and H, and the energies' basis on other atoms.", "energies": "Single points on those structures, each with a search for lower electronic states, in x2c-TZVPPall (quadruple zeta from K on) with added diffuse functions, and with no counterpoise correction. Open shells are unrestricted, and so is a singlet where that lowers it. Each species has the spin that is lowest in ωB97M-V, which is the main method. ωB97M(2) is a double hybrid.", "CCSD(T)": "On restricted Hartree–Fock orbitals, in x2c-TZVPPall, plus MP2's change on going to x2c-QZVPPall with added diffuse functions. Hf to Hg instead have cc-pwCVTZ-PP and cc-pwCVQZ-PP, with core potentials. The valence is correlated, with any shells just under it, and the rest is frozen. It isn't extrapolated to a complete basis. Where CCSD(T)'s reference wasn't Hartree–Fock's lowest determinant, both runs of MP2 kept that reference, by maximum overlap. ", "thermal_terms": "An ideal gas at 1 bar, of rigid rotors with PBE0-D3(BJ)'s unscaled harmonic vibrations. The entropy of modes under about 100 cm⁻¹ is damped by Grimme's formula. Only one conformer counts, so entropies and free energies of floppy molecules are rough. All the methods share these terms, and the spin–orbit shift.", "charges_and_bond_orders": "Intrinsic charges and spin populations come from the DFT code's own form of intrinsic atomic orbitals, and bond orders are Wiberg–Mayer indices in similar orbitals.", "spin_orbit_coupling": "Only degenerate radicals' first-order lowering is counted, from their PBE0 orbitals, or for a free atom from the DFT code's built-in PBE atom."}, "check_against_measurements": "This reaction counts as unchecked, as the check had too few cases like it. On 36 measured main-group bond enthalpies (nearly all to H, halogens or alkyls, and none of them to Ga or In), ωB97M-V is off by a mean of 10 kJ/mol (3.1%), and passes the marks that were set beforehand.", "check_of_the_search": "Of 139 random reactions that were searched again, with 2.5 times the effort and other random starts, 0 of 263 species and 2 of 32 saddles came out over 4 kJ/mol lower. The largest fall in a barrier was 41 kJ/mol (13%). The reaction enthalpies moved by a mean of 0.1 kJ/mol (0.04%). That leaves out 1 whose repeat hadn't ended.", "doubts": ["Some of these results are doubtful; see the notes after them."], "products_less_reactants": {"enthalpy_at_298_K_kJ_per_mol": {"ωB97M-V": 358.1, "PBE0-D3(BJ)": 344.3, "r²SCAN-D4": 339.3, "ωB97M(2)": 370.4, "CCSD(T)": 386.7}, "agreement": "The 5 values agree on its sign. They span 47 kJ/mol, or 13% of ωB97M-V's.", "its_parts_kJ_per_mol": {"ωB97M-V electronic energy": 368.8, "spin–orbit shift": 0.0, "PBE0-D3(BJ) zero-point energy": -10.6, "heating to 298 K": 0.0}, "PBE0-D3(BJ)_entropy_at_298_K_J_per_mol_K": 169, "ωB97M-V_Gibbs_energy_at_1_bar_kJ_per_mol": {"298 K": 308, "500 K": 271, "700 K": 235}, "D3(BJ)_dispersion's_part_of_PBE0's_value_kJ_per_mol": 9.1}, "the_broken_bond_in_PBE0-D3(BJ)": {"ligand": "Me-amd", "binds": "by 2 of its 2 possible donor atoms", "distances_Å": {"Zn–N": [1.993, 1.998]}, "sum_of_those_bonds'_orders": 0.53, "ligand's_intrinsic_charge_e": -0.65, "ligand's_Bader_charge_e": -0.54, "electronic_energy_to_part_the_unrelaxed_fragments_kJ_per_mol": 381, "their_relaxation_afterwards_kJ_per_mol": {"the rest": -1, "the ligand": -27}}, "ceilings_on_the_rate": {"method": "A rough ceiling, as no path was searched: the equilibrium constant, times the rate at which the two products would rejoin if every collision of hard spheres 5 Å across did so, and at most kT/h. A barrier to rejoining, a change of spin or the need to line up makes the real rate lower, perhaps by powers of ten. It's the forward rate alone, in the high-pressure limit, so a small molecule at a reactor's pressure can be far slower, and a surface far faster. The rates aren't checked against measurements, and an error of 10 kJ/mol changes one 8-fold at 300 °C. The methods share their entropies, whose error can be tenfold too, and isn't in the spread.", "200 °C": {"log10_of_the_rate_per_s": {"ωB97M-V": -20.7, "PBE0-D3(BJ)": -19.2, "r²SCAN-D4": -18.6, "ωB97M(2)": -22.1, "CCSD(T)": -23.9}, "spread_across_methods_in_powers_of_ten": 5.2, "in_ωB97M-V": {"set_by": "the products' parting", "ΔH_kJ_per_mol": 357, "log10_of_the_prefactor_of_exp(−ΔH/RT)_per_s": 18.7}}, "300 °C": {"log10_of_the_rate_per_s": {"ωB97M-V": -13.8, "PBE0-D3(BJ)": -12.5, "r²SCAN-D4": -12.1, "ωB97M(2)": -14.9, "CCSD(T)": -16.4}, "spread_across_methods_in_powers_of_ten": 4.3, "in_ωB97M-V": {"set_by": "the products' parting", "ΔH_kJ_per_mol": 356, "log10_of_the_prefactor_of_exp(−ΔH/RT)_per_s": 18.7}}, "400 °C": {"log10_of_the_rate_per_s": {"ωB97M-V": -8.9, "PBE0-D3(BJ)": -7.9, "r²SCAN-D4": -7.5, "ωB97M(2)": -9.9, "CCSD(T)": -11.1}, "spread_across_methods_in_powers_of_ten": 3.7, "in_ωB97M-V": {"set_by": "the products' parting", "ΔH_kJ_per_mol": 355, "log10_of_the_prefactor_of_exp(−ΔH/RT)_per_s": 18.7}}}, "species": [{"species": "ZnCl(Me-amd)", "name": "chloro(N,N'-dimethylacetamidinato)zinc", "formula": "C4H9ClN2Zn", "spin": "singlet", "starts_relaxed": {"by the learned potential": 24, "by DFT, until clearly higher": 1}, "in_PBE0-D3(BJ)": {"bonds_to_the_centre": [{"ligand": "Cl", "count": 1, "distances_Å": {"Zn–Cl": 2.107}, "bond_order": 0.46, "relaxed_force_constant_N_per_m": 230, "ligand's_intrinsic_charge_e": -0.71}, {"ligand": "Me-amd", "count": 1, "binds": "by 2 of its 2 possible donor atoms", "distances_Å": {"Zn–N": [1.993, 1.998]}, "sum_of_those_bonds'_orders": 0.53, "ligand's_intrinsic_charge_e": -0.65}], "angles_degrees": {"Cl–Zn–N": [146, 147], "N–Zn–N": [67]}, "centre's_charge_e": {"intrinsic": 1.37, "Bader": 1.16}, "dipole_moment_D": 5.52, "highest_filled_level_eV": -6.21, "orbital_gap_eV": 5.71, "zero_point_energy_kJ_per_mol": 347.0, "entropy_at_298_K_J_per_mol_K": 436, "strongest_harmonic_infrared_bands_[cm⁻¹,km/mol]": [[449, 86], [1436, 146], [1563, 76], [1592, 475], [2998, 189]], "atoms_Å": "Zn 0.000 0.000 0.000; Cl 1.064 -1.691 0.670; C -2.758 1.433 1.071; N -1.586 1.182 0.279; C -1.223 1.917 -0.759; C -1.967 3.110 -1.258; N -0.110 1.481 -1.329; C 0.480 2.112 -2.474; H -3.685 1.367 0.489; H -2.818 0.683 1.857; H -2.735 2.414 1.561; H -2.847 3.324 -0.658; H -2.275 2.948 -2.293; H -1.313 3.984 -1.253; H -0.187 2.113 -3.346; H 1.380 1.569 -2.756; H 0.773 3.151 -2.280"}}, {"species": "ZnCl", "name": "zinc monochloride", "formula": "ClZn", "spin": "doublet", "⟨S²⟩_in_ωB97M-V": 0.753, "starts_relaxed": {"by the learned potential": 8, "by DFT, until clearly higher": 1}, "in_PBE0-D3(BJ)": {"bonds_to_the_centre": [{"ligand": "Cl", "count": 1, "distances_Å": {"Zn–Cl": 2.141}, "bond_order": 0.5, "relaxed_force_constant_N_per_m": 191, "ligand's_intrinsic_charge_e": -0.76}], "centre's_charge_e": {"intrinsic": 0.76, "Bader": 0.58}, "centre's_intrinsic_spin_population": 0.76, "dipole_moment_D": 2.68, "highest_filled_level_eV": -6.67, "orbital_gap_eV": 3.07, "zero_point_energy_kJ_per_mol": 2.2, "entropy_at_298_K_J_per_mol_K": 244, "strongest_harmonic_infrared_bands_[cm⁻¹,km/mol]": [[376, 42]], "atoms_Å": "Zn 0.000 0.000 0.000; Cl 0.016 0.738 2.009"}}, {"species": "Me-amd", "name": "the neutral radical of the N,N'-dimethylacetamidinato ligand", "formula": "C4H9N2", "smiles": "C[N]C(C)=NC", "spin": "doublet", "⟨S²⟩_in_ωB97M-V": 0.786}], "notes_on_the_results": {"doubts": ["ωB97M-V's reaction energy is 29 kJ/mol below CCSD(T)'s 397 (both electronic), so the main value is unsure.", "The DFT code warned of Me-amd in CCSD(T) (reference not lowest), so that method's value is less sure."]}, "run_times": ["search over shapes, conformers and spins, with the learned potential OrbMol-v2, 3 runs (2 to 17 atoms): 15 to 70 s each on 4 vCPUs (AMD EPYC).", "PBE0-D3(BJ) relaxations and vibrations, in the DFT code (17 atoms): 95 s on 8 vCPUs (AMD EPYC).", "single points in four functionals, with PBE0's charges and bond orders, in the DFT code (17 atoms): 87 s on 8 vCPUs (AMD EPYC).", "PBE0-D3(BJ) relaxations and vibrations, in the DFT code, 2 runs (2 to 15 atoms): 14 to 69 s each on 4 vCPUs (AMD EPYC).", "single points in four functionals, with PBE0's charges and bond orders, in the DFT code, 2 runs (2 to 15 atoms): 10 to 68 s each on 4 vCPUs (AMD EPYC).", "CCSD(T) in a triple-zeta basis, and MP2 in a quadruple-zeta one, in the DFT code, 3 runs (15 to 17 atoms): 464 to 539 s each on 16 vCPUs (AMD EPYC).", "CCSD(T) in a triple-zeta basis, and MP2 in a quadruple-zeta one, in the DFT code (2 atoms): 9 s on 4 vCPUs (AMD EPYC).", "PBE0-D3(BJ) single points of the two unrelaxed fragments, in the DFT code (15 atoms): 5 s on 4 vCPUs (AMD EPYC)."]}